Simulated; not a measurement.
{"formula": "Sr5Al2As6", "space_group": "Pbam", "property": "dielectric response", "method": {"name": "r²SCAN perturbation theory for the field, and r²SCAN+rVV10 finite displacements for the vibrations, at 0 K", "program": "dft", "known_error": "In our tests against measurements, in r²SCAN, electronic permittivities of main-group and closed-shell compounds were typically 4% too high (65 crystals), and static ones under 20 were 4% off (85, mostly measured at room temperature)."}, "notes": ["In our tests on crystals that have gaps under 1.5 eV and no Pb or Bi, the electronic permittivity was up to 40% off.", "The indices and the reflectance, at normal incidence, hold well below the gap and above the vibrations, and the polarisability is by Clausius and Mossotti's relation. A single permittivity is a mean over directions, and the single index and the reflectance follow from the mean electronic permittivity. The principal indices are listed lowest first, and the birefringence is their spread.", "Tensors have x along a and y in the plane of a and b, and a Born tensor is that of the atom at its site's listed position, with a row for each direction of the field. An element's sites are numbered in the structure's order.", "The listed frequencies are harmonic, at Γ and transverse, with each degenerate set given once. Stability away from Γ wasn't calculated."], "caution": "Some of these results are doubtful; see the notes after them.", "structure": {"cell": {"a": 11.975, "b": 13.699, "c": 4.267}, "sites": [["Sr", "2a", 0, 0, 0], ["Sr", "4g", 0.0879, 0.2535, 0], ["Sr", "4g", 0.1747, 0.5118, 0], ["Al", "4h", 0.1741, 0.7094, 0.5], ["As", "4g", 0.1607, 0.8096, 0], ["As", "4h", 0.0097, 0.4085, 0.5], ["As", "4h", 0.1613, 0.1005, 0.5]], "relaxed_in": "r²SCAN+rVV10", "starting_structure": "a calculated one from the Alexandria database"}, "values": {"static_permittivity": 15.6, "electronic_permittivity": 8.9, "ionic_permittivity": 6.69, "refractive_index": 2.98, "principal_refractive_indices": [2.912, 2.996, 3.041], "birefringence": 0.129, "reflectance_below_the_gap": 0.248, "electronic_polarisability_Å3_per_formula_unit": 60.6, "static_permittivity_tensor": [[15.1, 0, 0], [0, 16.9, 0], [0, 0, 14.8]], "electronic_permittivity_tensor": [[8.48, 0, 0], [0, 9.25, 0], [0, 0, 8.97]], "born_charges_e": [{"site": "Sr1", "mean": 2.73, "tensor": [[2.91, 0.72, 0], [0.1, 3.12, 0], [0, 0, 2.16]]}, {"site": "Sr2", "mean": 2.21, "tensor": [[2.51, -0.73, 0], [-1.22, 2.04, 0], [0, 0, 2.09]]}, {"site": "Sr3", "mean": 2.3, "tensor": [[2.24, 0.02, 0], [0.01, 2.27, 0], [0, 0, 2.38]]}, {"site": "Al", "mean": 2.08, "tensor": [[2.14, -0.16, 0], [0.43, 1.5, 0], [0, 0, 2.61]]}, {"site": "As1", "mean": -2.74, "tensor": [[-2.65, -0.07, 0], [-0.29, -2.58, 0], [0, 0, -3.0]]}, {"site": "As2", "mean": -2.11, "tensor": [[-2.3, -0.3, 0], [-0.31, -1.95, 0], [0, 0, -2.08]]}, {"site": "As3", "mean": -3.11, "tensor": [[-3.4, -0.45, 0], [-0.02, -2.84, 0], [0, 0, -3.09]]}], "infrared_active_frequencies_cm-1": [58, 59, 65, 82, 86, 92, 93, 103, 103, 109, 111, 115, 121, 129, 129, 130, 139, 142, 148, 150, 152, 158, 164, 172, 178, 192, 194, 230, 236, 283, 328, 335], "permittivity_that_each_adds": [0.14, 0.11, 0.13, 0.0, 0.18, 0.11, 0.02, 0.01, 0.02, 0.43, 0.04, 0.73, 0.01, 0.8, 0.13, 0.24, 0.04, 0.02, 0.46, 0.0, 0.16, 1.13, 0.53, 0.03, 0.28, 0.0, 0.03, 0.25, 0.07, 0.42, 0.11, 0.08], "other_optical_frequencies_cm-1": [54, 55, 58, 58, 69, 69, 76, 83, 85, 86, 96, 96, 98, 103, 107, 108, 108, 113, 116, 121, 127, 131, 138, 146, 149, 151, 154, 155, 155, 156, 171, 175, 179, 186, 231, 232, 248, 252, 282, 283, 284, 330, 351], "highest_polar_longitudinal_frequency_cm-1": 340}, "ground_state": {"method": "r²SCAN+rVV10", "program": "dft", "energy_above_hull_meV_per_atom": 19, "magnetic_order": "none"}, "notes_on_the_results": {"notes": ["The least direct gap is only 0.50 eV in r²SCAN+rVV10, whose gaps are usually too narrow, so the electronic permittivity and the figures that grow with it may be too large. In our tests r²SCAN's ε∞ was 7% above measurement in GaAs, but 29% in Cu₂O, whose band edge has d states.", "Of the 6.69 that the ions add to the mean permittivity, 1.13 comes from the vibration at 158 cm⁻¹ (kinetic energy 65% As and 35% Sr), 0.80 from that at 129 cm⁻¹ (57% As and 40% Sr) and 0.73 from that at 115 cm⁻¹ (67% As and 29% Sr). The lowest vibration that adds 0.1 or more is at 58 cm⁻¹ (65% Sr and 34% As), and adds 0.14. The polar vibrations' mean frequency, weighted by what each adds and taken over inverse squares, is 125 cm⁻¹.", "The lowest optical vibration's kinetic energy is 69% Sr and 27% As, and the highest one's 81% Al and 18% As.", "The structure's symmetry forbids piezoelectricity.", "The remaining notes are on the crystal's structure and ground state.", "In r²SCAN+rVV10, a gap as narrow as this crystal's is often half the real one, or less."]}, "run_times": {"this_property": ["r²SCAN+rVV10 finite-difference Γ-point phonons with their ground state (26 atoms, 56 k-points): 11 min on 16 vCPUs (Intel Xeon).", "r²SCAN DFPT permittivity and Born charges with their ground state (26 atoms, 56 k-points, further k-points of its own for the field's response): 6.4 min on 16 vCPUs (Intel Xeon).", "Together these used 4.5 vCPU-hours."]}}